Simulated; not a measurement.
{"what": "The least recoil energy that knocks Pt off a surface, as in sputtering and in the ion step of plasma atomic layer etching", "surface": "bare Pt(110)", "kick": "It's given to the Pt atom, along the outward normal.", "series": "Other records change the material, its ending, the modifier, its coverage, the kicked atoms or the angle.", "method": "Born–Oppenheimer molecular dynamics in plane-wave PAW DFT, with r²SCAN in VASP, a cutoff of 400 eV and no dipole correction. It has a shifted 2×2 mesh, Gaussian smearing of 0.2 eV, whose free energy it follows, and the PAW file Pt.", "search": "The kicked atoms are given one common velocity, and the rest start still, at 0 K. Velocity Verlet moves them on VASP's forces, with no thermostat and a time step that keeps each move under about 0.1 Å. As bonds stretch, the electrons are solved again from spin-polarised starts, and a lower state is taken. A trial near the threshold then goes back to about where that state became the lower. The energy that it still gains is added to the outward motion of the kicked atoms and their ligands. A trial ends once the leading atom has turned back, or has come clear, with whatever it carries, by 2.5 Å more than the covalent radii's sum and at least 4 Å, or by 0.8 Å less once it's over the whole slab and pulled by under 0.2 eV/Å. One that does neither in 1.6 ps or 700 steps, or that nears the slab's next image, counts as not leaving. One that is clear counts as leaving if it has energy to spare. That is its kinetic energy along the normal, less the binding that remains and the numerical drift of the total energy, of which a hot molecule, or one with atoms that weren't kicked, is charged only its rise's share. The binding comes from the slab and the fragment calculated apart, each neutral and as it stands. Kicks are tried until one that takes it off and one that doesn't lie within 6%. That assumes that a stronger kick never does less, which can fail where the atom runs into others or can take them with it. Where that seemed likely, a weaker kick was tried too.", "limits": "This is one site and one direction, and counts only the first flight. What leaves is taken to be neutral, and the electrons stay in their lowest state that was found. Their total spin is free to change, which a real flight may be too quick for, and would then cost more. There are no vibrations, which would spread the threshold, and no spin–orbit coupling, which would lower it for a heavy open-shell atom. It isn't the ion energy at which sputtering begins, since an ion passes on only part of its energy, and that has to be turned outwards.", "check_against_measurements": "Three thresholds in r²SCAN were checked against electron-beam damage. A threshold's largest part is the energy to free an atom, which was checked by 24 elements' cohesive energies, without zero-point or spin–orbit terms. In r²SCAN those are a mean of 0.36 eV (6%) off, and the differences between elements 0.51 eV (25%), of which 94% have the right sign. The three thresholds meet the marks that were set beforehand, but those differences miss theirs, of 20%, so a comparison between elemental solids is rough. Pt's own cohesive energy is 5.72 eV, 2.1% under the measured one (Kittel, 2005).", "slab": "Pt₆₄, over 87 Å². The slab was cut from the bulk crystal, with 8 atomic layers. The lowest 3 are held at the bulk's places. Its lattice is r²SCAN+rVV10's, from our DFT code. Its free atoms were relaxed in r²SCAN in VASP, to a largest force of 0.04 eV/Å. The relaxation was local, and in this one cell, so it can miss a reconstruction of the real face.", "threshold_in_r²SCAN": {"eV": 6.79, "between_eV": [6.609, 6.973], "found": "as the middle of those two kicks, to within 2.7%", "the_Pt_leaves_just_above_it_as": "Pt", "ratio_to_the_frozen_removal_energy": 1.12}, "doubts": ["Some of these results are doubtful; see the notes after them."], "the_kicked_atoms": {"about": "In r²SCAN, before the kick. Bonds are judged by distance, up to 1.25 times the covalent radii's sum, but none is counted between a compound's cations, and only one for an H on a non-metal. Bader's charges scatter by about 0.1 e between like atoms.", "kicked_mass_Da": 195.1, "depth_of_the_Pt_under_the_highest_atom_Å": 0.0, "bonds_to_the_rest_Å": {"Pt–Pt": [2.68, 2.68, 2.68, 2.68, 2.69, 2.77, 2.78]}, "Bader_charges_e": {"the_kicked_Pt": -0.03, "mean_of_the_atoms_that_hold_it": {"Pt": 0.0}}, "the_slab's_moment_μB": 20.89}, "frozen_removal_energy": {"about": "The energy to take the kicked atoms far away with every atom frozen, theirs and the slab's, as single points on the r²SCAN structure. The slab and the free atoms are each neutral, and each the lowest that a few starting spins led to. The other methods start from r²SCAN's electronic states, and only rVV10 has long-range dispersion. Nothing relaxes, so it's more than a desorption energy.", "eV": {"r²SCAN": 6.08, "r²SCAN+rVV10": 6.49, "PBEsol": 6.95, "RPBE": 5.02}, "the_methods": "agree that it costs energy", "spread_eV": 1.93, "spread_%_of_r²SCAN's": 31.7, "moments_in_r²SCAN_μB": {"free Pt": 2, "the slab that is left": 20.41}, "note": "The slab that is left has 0.0 μB in PBEsol and 0.0 μB in RPBE."}, "trials_in_r²SCAN": [{"kick_eV": 6.609, "outcome": "the Pt turned back", "after_fs": 588, "steps_calculated": 106, "highest_rise_Å": 3.71, "drift_of_the_total_energy_%_of_the_kick": -0.4}, {"kick_eV": 6.973, "outcome": "Pt leaves", "after_fs": 314, "steps_calculated": 61, "highest_rise_Å": 4.0, "kinetic_energy_along_the_normal_eV": 0.29, "binding_that_remains_eV": 0.15, "spare_eV": 0.19, "drift_of_the_total_energy_%_of_the_kick": -0.8}, {"kick_eV": 8.815, "outcome": "Pt leaves", "after_fs": 210, "steps_calculated": 49, "highest_rise_Å": 4.26, "kinetic_energy_along_the_normal_eV": 2.33, "binding_that_remains_eV": 0.1, "spare_eV": 2.28, "drift_of_the_total_energy_%_of_the_kick": -0.5}], "the_slowest_flight_that_left": {"about": "In r²SCAN, after the kick of 6.973 eV. The rise, the kinetic energy and the pull are along the normal, for the centre of mass of the kicked atoms with any ligands that hung on them, less any that have broken away. Their moment is that within the PAW spheres, which hold only part of it.", "columns": ["fs", "rise_Å", "kinetic_energy_eV", "the_cell's_potential_energy_eV", "pull_back_eV_per_Å", "moment_μB"], "rows": [[22.17, 0.57, 6.1, 0.85, 2.36, 0.42], [41.23, 1.01, 4.95, 1.92, 2.71, 0.55], [67.28, 1.55, 3.59, 3.12, 2.45, 0.72], [98.28, 2.08, 2.45, 4.14, 1.94, 0.7], [128.06, 2.5, 1.69, 4.89, 1.57, 0.68], [176.06, 3.04, 0.95, 5.62, 1.19, 1.35], [236.06, 3.53, 0.5, 6.2, 0.68, 1.46], [314.06, 4.0, 0.29, 6.25, 0.17, 1.47]], "hardest_pull_eV_per_Å": 2.71, "at_a_rise_of_Å": 1.01, "as_Pt_comes_clear": {"angle_from_the_normal_deg": 1, "kinetic_energy_of_its_sideways_motion_eV": 0.0, "kinetic_energy_of_the_slab_eV": 0.38, "largest_move_of_an_atom_of_the_slab_Å": 0.27}}, "least_energy_of_a_particle_that_could_give_the_kick": {"about": "By the kinematics of one elastic head-on collision, from the r²SCAN threshold. They hold only for one direct hit from behind the atom, as by an electron that has crossed a thin foil, and aren't thresholds for a plasma's ions.", "an_ion_eV": {"He": 86.2, "Ne": 20.0, "Ar": 12.0, "Kr": 8.08, "Xe": 7.06}, "an_electron_keV": 426.0}, "tests_of_the_method": {"The frozen removal energy in r²SCAN on a shifted 3×4 mesh": {"eV": 6.03, "difference_eV": -0.05, "difference_%": -0.9}}, "structure": {"about": "In Å, with atoms counted from 0.", "cell": [[11.102, 0.0, 0.0], [0.0, 7.851, 0.0], [0.0, 0.0, 23.6]], "symbols": ["Pt", "Pt", "Pt", "Pt", "Pt", "Pt", "Pt", "Pt", "Pt", "Pt", "Pt", "Pt", "Pt", "Pt", "Pt", "Pt", "Pt", "Pt", "Pt", "Pt", "Pt", "Pt", "Pt", "Pt", "Pt", "Pt", "Pt", "Pt", "Pt", "Pt", "Pt", "Pt", "Pt", "Pt", "Pt", "Pt", "Pt", "Pt", "Pt", "Pt", "Pt", "Pt", "Pt", "Pt", "Pt", "Pt", "Pt", "Pt", "Pt", "Pt", "Pt", "Pt", "Pt", "Pt", "Pt", "Pt", "Pt", "Pt", "Pt", "Pt", "Pt", "Pt", "Pt", "Pt"], "positions": [[1.388, 1.963, 2.0], [1.388, 5.888, 2.0], [4.163, 1.963, 2.0], [4.163, 5.888, 2.0], [6.939, 1.963, 2.0], [6.939, 5.888, 2.0], [9.715, 1.963, 2.0], [9.715, 5.888, 2.0], [2.776, 3.925, 3.388], [2.776, 0.0, 3.388], [5.551, 3.925, 3.388], [5.551, 0.0, 3.388], [8.327, 3.925, 3.388], [8.327, 0.0, 3.388], [0.0, 3.925, 3.388], [0.0, 0.0, 3.388], [4.163, 5.888, 4.776], [4.163, 1.963, 4.776], [6.939, 5.888, 4.776], [6.939, 1.963, 4.776], [9.715, 5.888, 4.776], [9.715, 1.963, 4.776], [1.388, 5.888, 4.776], [1.388, 1.963, 4.776], [5.551, 0.0, 6.202], [5.551, 3.925, 6.202], [8.327, 0.0, 6.202], [8.327, 3.925, 6.202], [0.0, 0.0, 6.202], [0.0, 3.925, 6.202], [2.775, 0.0, 6.202], [2.775, 3.925, 6.202], [6.939, 1.963, 7.582], [6.939, 5.888, 7.582], [9.714, 1.963, 7.582], [9.714, 5.888, 7.582], [1.388, 1.963, 7.581], [1.388, 5.888, 7.581], [4.163, 1.963, 7.582], [4.163, 5.888, 7.582], [8.327, 3.925, 8.976], [8.327, 0.0, 8.976], [0.0, 3.925, 8.977], [0.0, 0.0, 8.977], [2.776, 3.925, 8.976], [2.776, 0.0, 8.977], [5.551, 3.925, 8.977], [5.551, 0.0, 8.977], [9.714, 5.888, 10.479], [9.714, 1.962, 10.479], [1.389, 5.888, 10.479], [1.389, 1.962, 10.479], [4.164, 5.888, 10.48], [4.163, 1.962, 10.48], [6.94, 5.888, 10.48], [6.94, 1.962, 10.479], [0.0, 0.0, 11.67], [0.0, 3.925, 11.67], [2.776, -0.001, 11.671], [2.776, 3.925, 11.671], [5.552, 0.0, 11.67], [5.552, 3.925, 11.67], [8.327, 0.0, 11.671], [8.327, 3.925, 11.671]], "held_atoms": [0, 1, 2, 3, 4, 5, 6, 7, 8, 9, 10, 11, 12, 13, 14, 15, 16, 17, 18, 19, 20, 21, 22, 23], "kicked_atoms": [56], "direction_of_the_kick": [0, 0, 1], "moves_of_over_0.2_Å_by_the_end_of_the_trial_at_6.973_eV": {"Pt 41": [0.04, 0.0, 0.21], "Pt 43": [0.0, 0.0, 0.27], "Pt 45": [-0.04, 0.0, 0.21], "Pt 48": [0.07, 0.14, 0.21], "Pt 49": [0.07, -0.14, 0.21], "Pt 50": [-0.08, 0.14, 0.21], "Pt 51": [-0.08, -0.14, 0.21], "Pt 56": [0.0, 0.0, 4.0], "Pt 58": [-0.02, 0.0, 0.25], "Pt 62": [0.02, 0.0, 0.25]}}, "notes_on_the_results": {"doubts": ["r²SCAN gives this metal's slab magnetic moments, which the real one probably lacks."]}, "run_times": ["r²SCAN relaxation in VASP (64 atoms): 2,356 s on 32 vCPUs (AMD EPYC).", "single point in VASP (r²SCAN), 6 runs (63 to 64 atoms): 1,106 to 4,329 s each on 32 vCPUs (AMD EPYC, Intel Xeon).", "single points of a free atom or molecule in VASP, in several spin states (r²SCAN) (1 atoms): 563 s on 16 vCPUs (AMD EPYC).", "a leg of a r²SCAN trajectory in VASP, 16 runs (64 atoms): 3,076 to 11,768 s each on 32 vCPUs (AMD EPYC).", "single points in VASP (r²SCAN, r²SCAN+rVV10, PBEsol, RPBE), 2 runs (63 to 64 atoms): 2,137 to 3,482 s each on 32 vCPUs (AMD EPYC).", "single points of a free atom or molecule in VASP, in several spin states (r²SCAN, r²SCAN+rVV10, PBEsol, RPBE) (1 atoms): 856 s on 16 vCPUs (AMD EPYC).", "r²SCAN single point in VASP, with Bader's charges by critic2 (64 atoms): 2,609 s on 32 vCPUs (AMD EPYC)."]}